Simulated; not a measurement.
{"formula": "BaZr2F10", "space_group": "C2/c", "property": "effective masses", "method": {"name": "r²SCAN without spin–orbit coupling or phonons, as the bare bands' conductivity masses, averaged over each edge's carriers at 300 K", "program": "The DFT code and BoltzTraP2 26.3.1"}, "notes": ["A carrier's mass is the harmonic mean over directions.", "The distance to the next band is the least at one k-point, among the states within 0.1 eV of the edge.", "A density-of-states mass gives the effective density of states at 300 K, and can lie under the conductivity mass where a band isn't parabolic.", "Values are capped at 50 mₑ. A heavier mass is only rough, and the interpolation's noise can make it far too light.", "Coordinates of k are in the reciprocal axes of the conventional cell.", "The remaining notes are on the crystal's structure and ground state.", "The gap of a halide in r²SCAN is typically 25 to 35% too narrow, by our tests."], "caution": "Some of these results are doubtful; see the notes after them.", "values": {"electron_mass_mₑ": 4.1, "electron_masses_by_direction_mₑ": {"at 11° from a": 1.9, "at 11° from the normal to the ab plane": 4.8, "along b": "over 50"}, "electron_density_of_states_mass_mₑ": 6.1, "effective_density_of_conduction_states_at_300_K_per_cm3": 3.8e+20, "conduction_bottom_at": "Γ", "distance_to_the_next_conduction_band_eV": 0.02, "hole_mass_mₑ": 30, "hole_masses_by_direction_mₑ": {"at 6° from c": 12, "at 6° from the normal to the bc plane": "over 50", "along b": "over 50"}, "hole_density_of_states_mass_mₑ": 20, "effective_density_of_valence_states_at_300_K_per_cm3": 2.3e+21, "valence_top_at": "near k = (0.39, 0, 0)", "distance_to_the_next_valence_band_eV": 0.0}, "structure": {"cell": {"a": 6.074, "b": 15.644, "c": 8.779, "beta": 106.65}, "sites": [["Ba", "4e", 0, 0.0699, 0.25], ["Zr", "8f", 0.1874, 0.3447, 0.0972], ["F", "4e", 0, 0.2988, 0.25], ["F", "4e", 0, 0.7987, 0.25], ["F", "8f", 0.1121, 0.3602, 0.5636], ["F", "8f", 0.1487, 0.2068, 0.0701], ["F", "8f", 0.194, 0.0552, 1.0001], ["F", "8f", 0.2412, 0.4328, 0.2663]], "relaxed_in": "r²SCAN", "starting_structure": "a measured one from the Crystallography Open Database"}, "ground_state": {"method": "r²SCAN", "program": "dft", "energy_above_hull_meV_per_atom": 14, "magnetic_order": "none"}, "notes_on_the_results": {"notes": ["Electrons, whose edge lies at Γ: 1.94 mₑ at 11° from a, 4.80 at 11° from the normal to the ab plane and 3700 along b, with a harmonic mean of 4.15. Their density-of-states mass, with all bands and valleys, is 6.07 mₑ. At the edge's own wavevector, the next band lies 0.22 eV higher. Among the states within 0.1 eV of the edge, that vertical distance falls to about 0.02 eV.", "Holes, whose edge lies at a point near k = (0.39, 0, 0): 12.2 mₑ at 6° from c, 110 at 6° from the normal to the bc plane and 120 along b, with a harmonic mean of 30.3. Their density-of-states mass, with all bands and valleys, is 20.1 mₑ. At the edge's own wavevector, the next band lies 0.09 eV lower. Among the states within 0.1 eV of the edge, that vertical distance falls to zero."], "on_the_method": {"known_error": "We have no test on bands as narrow as its electrons' and holes', whose masses depend strongly on the functional, and whose real carriers often hop as small polarons."}}, "run_times": {"this_property": ["r²SCAN single point with band energies, 5 runs (26 atoms, 24 k-points): from 9 s (bands at 30 k-points) to 32 s (bands at 320 k-points) on 16 vCPUs (AMD EPYC), summing to 2.0 min.", "r²SCAN single point with band energies (26 atoms, 24 k-points, bands at 1 k-point): 16 s on 4 vCPUs (AMD EPYC).", "BoltzTraP2, band interpolation and Boltzmann transport (26 atoms, 13 bands, 336 irreducible k-points): 6 s on 4 vCPUs (AMD EPYC).", "Together these used 33 vCPU-minutes."]}}